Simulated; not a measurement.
{"formula": "LiTlRuBr6", "space_group": "P312", "property": "band gap", "method": {"name": "HSE06, without phonons or spin–orbit coupling", "program": "dft", "known_error": "In our one test on a magnet of a 4d or 5d metal HSE06's gap was about 2 eV wider than the measured one, and in 44 magnetic insulators of 3d metals it missed by 0.7 eV on average."}, "notes": ["Whether the gap is direct is judged in the zone of the magnetic cell, which is twice as large as the crystal's primitive cell and folds its bands.", "Spin–orbit coupling, which is left out, may change this gap.", "The remaining notes are on the crystal's structure and ground state.", "The magnetic orders were compared without spin–orbit coupling, which is strong on Ru, and can change which is lowest.", "r²SCAN+rVV10 can choose the wrong magnetic order, or give one to a crystal that really has none."], "structure": {"cell": {"a": 6.729, "c": 6.768}, "sites": [["Li", "1a", 0, 0, 0], ["Tl", "1d", "1/3", "2/3", 0.5], ["Ru", "1e", "2/3", "1/3", 0], ["Br", "6l", 0.3522, 0.0501, 0.7841]], "relaxed_in": "r²SCAN+rVV10", "starting_structure": "a calculated one from the Alexandria database"}, "values": {"band_gap_eV": 1.05, "gap_type": "direct", "least_direct_gap_eV": 1.05, "band_gap_with_spin_orbit_eV": null}, "ground_state": {"method": "r²SCAN+rVV10", "program": "dft", "energy_above_hull_meV_per_atom": 55, "band_gap_eV": 0.4, "band_gap_with_spin_orbit_eV": 0.32, "magnetic_order": "antiferromagnetic"}, "notes_on_the_results": {"notes": ["HSE06 with spin–orbit coupling isn't set up here for magnets. The change that the coupling makes in r²SCAN+rVV10 would leave a gap of 0.96 eV, but what it does to this partly filled shell there needn't hold in HSE06."]}, "run_times": {"this_property": ["HSE06 single point with band energies (18 atoms, 18 k-points, bands at 4 k-points, spin-polarised): 1.8 min on 16 vCPUs (Intel Xeon)."]}}